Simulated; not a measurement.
{"formula": "C14H10N2NiO4S4", "space_group": "P-1", "property": "band gap under pressure", "method": {"name": "r²SCAN+rVV10, from cells of slightly less and more volume with the shape and atoms relaxed, at 0 K", "program": "dft", "known_error": "In our tests of r²SCAN on nine mostly stiff crystals without moments, the gap's dE/d ln V was on average 1.0 eV from the measured one and its dE/dP 7 meV per GPa, though a soft crystal's error per GPa can be many times that."}, "notes": ["Its molecules, chains or layers are only weakly bound to one another, so the modulus, and any slope per GPa, is rough."], "caution": "Some of these results are doubtful; see the notes after them.", "structure": {"cell": {"a": 6.966, "b": 7.985, "c": 8.104, "alpha": 78.5, "beta": 69.49, "gamma": 65.38}, "sites": [["N", "2i", 0.3031, 0.6854, 0.6272], ["H", "2i", 0.0114, 0.8492, 0.5693], ["H", "2i", 0.2161, 0.275, 0.1729], ["H", "2i", 0.3875, 0.3723, 0.9578], ["H", "2i", 0.3886, 0.7526, 0.523], ["H", "2i", 0.4125, 0.482, 0.3063], ["Ni", "1a", 0, 0, 0], ["C", "2i", 0.0396, 0.3283, 0.1942], ["C", "2i", 0.0643, 0.5375, 0.9198], ["C", "2i", 0.084, 0.744, 0.6603], ["C", "2i", 0.213, 0.2067, 0.6593], ["C", "2i", 0.2949, 0.4777, 0.8776], ["C", "2i", 0.4106, 0.555, 0.7313], ["C", "2i", 0.4087, 0.0713, 0.7245], ["O", "2i", 0.248, 0.3114, 0.5304], ["O", "2i", 0.4045, 0.9303, 0.3578], ["S", "2i", 0.0445, 0.8016, 0.2233], ["S", "2i", 0.3507, 0.9336, 0.9114]], "relaxed_in": "r²SCAN+rVV10", "starting_structure": "a measured one from the Crystallography Open Database"}, "values": {"gap_slope_with_pressure_meV_per_GPa": 29.0, "gap_slope_with_log_volume_eV": -0.48, "least_direct_gap_slope_with_log_volume_eV": -0.36, "hydrostatic_bulk_modulus_GPa": 16.5}, "ground_state": {"method": "r²SCAN+rVV10", "program": "dft", "energy_above_hull_meV_per_atom": 225, "band_gap_eV": 0.65, "magnetic_order": "none"}, "notes_on_the_results": {"notes": ["With 2% less and more volume (steps of 0.02 in ln V), and the shape and atoms relaxed, the pressure changes by +0.36 and −0.30 GPa, which is a bulk modulus of 16.5 GPa. Each 1% of volume changes a by 0.33%, b by 0.55% and c by 0.35%, and the angles too.", "The r²SCAN+rVV10 gap changes by +9 meV when squeezed and by −10 meV when stretched, so dE/d ln V is −0.48 eV and dE/dP is 29.0 meV per GPa.", "The least direct gap changes by +7 meV when squeezed and by −8 meV when stretched, so its dE/d ln V is −0.36 eV and its dE/dP is 21.7 meV per GPa.", "A slope of under 1 eV in the volume is within the method's error, so even its sign is unsure.", "The remaining notes are on the crystal's structure and ground state.", "In our tests on crystals of molecules, so narrow a gap in r²SCAN+rVV10 was typically 40 to 50% narrower than HSE06's."]}, "run_times": {"this_property": ["r²SCAN+rVV10 relaxation in a fixed cell, 11 runs (35 atoms, 120 k-points): from 23 s (1 step) to 2.4 min (7 steps) on 16 vCPUs (Intel Xeon), summing to 13 min.", "r²SCAN+rVV10 single point with band energies, 3 runs (35 atoms): from 28 s to 33 s (both of those: 75 k-points, bands at 75 k-points) on 16 vCPUs (Intel Xeon), summing to 89 s.", "Together these used 3.9 vCPU-hours."]}}